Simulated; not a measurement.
{"formula": "BaAl(BO3)F2", "space_group": "P-62c", "property": "relaxed structure and formation energy", "method": {"name": "r²SCAN", "program": "dft", "known_error": "On oxides and halides in our tests, it missed measured formation enthalpies by 0.07 eV per atom and volumes by 1% on average. Its competing phases and elements may have used any of our builds. Put on one zero, their energies agreed within 0.13 meV per atom in nine of ten, but about one magnetic run in fifty ended in another state."}, "notes": ["A learned potential took the relaxation's first steps, and DFT finished it. No distortion of lower symmetry was looked for, except any that an order of spins or orbitals brings, so the crystal may be unstable against one.", "The hull is built from a list of measured and predicted phases of these elements, in the same method. Most of those were relaxed by a learned potential and then loosely by DFT, which in a few left the potential's cell as it was.", "The gap in r²SCAN is typically 20 to 30% too narrow, by our tests."], "values": {"formation_energy_eV_per_atom": -3.451, "energy_above_hull_meV_per_atom": 0, "cohesive_energy_eV_per_atom": 6.21, "band_gap_eV": 7.21, "gap_is_direct": false, "least_direct_gap_eV": 7.35, "density_g_per_cm3": 4.47, "volume_Å3_per_atom": 12.11, "magnetic_order": "none", "dimensions_of_bonding": 3, "is_polar": false, "nearest_neighbours_Å": {"B–O": 1.37, "Al–O": 1.79, "Al–F": 1.84, "Ba–F": 2.87}, "neighbours": {"Ba": "6 F at 2.87 Å and 6 O at 2.93 Å", "Al": "3 O at 1.79 Å and 2 F at 1.84 Å [AlO₃F₂ trigonal bipyramid]", "B": "3 O at 1.37 Å", "O": "1 B at 1.37 Å, 1 Al at 1.79 Å (B–O–Al 126°) and 2 Ba at 2.93 Å", "F": "1 Al at 1.84 Å and 3 Ba at 2.87 Å"}, "shortest_distances_of_other_pairs_Å": {"Ba–Al": 3.67}, "lowest_mixture_of_other_formulas": [{"formula": "Al6(BO3)5F3", "space_group": "P6_3/m", "share_of_atoms": 0.349, "formation_energy_eV_per_atom": -3.122, "structure_is_from": "the Materials Project"}, {"formula": "BaF2", "space_group": "Fm-3m", "share_of_atoms": 0.294, "formation_energy_eV_per_atom": -4.183, "structure_is_from": "the Materials Project"}, {"formula": "Ba3B6O11F2", "space_group": "P2_1", "share_of_atoms": 0.199, "formation_energy_eV_per_atom": -3.041, "structure_is_from": "the Materials Project"}, {"formula": "Al5O6(BO3)", "space_group": "Cmc2_1", "share_of_atoms": 0.158, "formation_energy_eV_per_atom": -3.2, "structure_is_from": "the Materials Project"}], "energy_above_that_mixture_meV_per_atom": -21}, "measured": ["Measured at 296 K, in space group P-6: a = 4.888 Å and c = 9.403 Å (Hu et al., Zeitschrift für Kristallographie - New Crystal Structures, 2003; COD 8100293). The relaxed volume is 0.4% smaller. The relaxed crystal is more symmetric than the measured one: its cell's shape differs by strains of up to 0.2%, and its atoms are displaced by up to 0.09 Å.", "The measured optical gap is 7.51 eV, at an unstated temperature, from the ultraviolet absorption edge, on a single crystal, for the crystal whose published structure has space group P-6 (Sasaki et al., Grant-in-Aid for Scientific Research (B) 14350034, 2003).", "Measured: optical gap 7.52 eV (UV absorption edge).", "Measured on BaAlBO3F2 (P63/m): volume 12.12 Å³/atom (diffraction)."], "structure": {"cell": {"a": 4.887, "c": 9.372}, "sites": [["Ba", "2a", 0, 0, 0], ["Al", "2c", "1/3", "2/3", 0.25], ["B", "2d", "2/3", "1/3", 0.25], ["O", "6h", 0.3829, 0.0555, 0.25], ["F", "4f", "1/3", "2/3", 0.0538]], "relaxed_in": "r²SCAN", "before_relaxation": {"source": "a calculated one from the Materials Project", "space_group": "P-62c", "cell": {"a": 4.881, "c": 9.385}, "sites": [["Ba", "2a", 0, 0, 0], ["Al", "2c", "1/3", "2/3", 0.25], ["B", "2d", "2/3", "1/3", 0.25], ["O", "6h", 0.383, 0.055, 0.25], ["F", "4f", "1/3", "2/3", 0.054]]}}, "notes_on_the_results": {"notes": ["Through its 6 O and 6 F, Ba shares faces with 2 Ba, edges with 6 Ba and 6 Al, and corners with 6 B. Through its 3 O and 2 F, Al shares edges with 6 Ba, and corners with 3 B. Through its 3 O, B shares corners with 6 Ba and 3 Al.", "The formation energy is relative to bcc Ba, fcc Al, α-rhombohedral B, O₂ molecules and F₂ molecules.", "Another structure of this formula, one from the Materials Project in space group P6_3/m, is level with the crystal, and has nearly the same volume.", "The relaxed crystal is itself among the listed phases, one from the Materials Project, and the Materials Project or the COD lists a sample in its space group.", "No moments survive from a start with parallel spins.", "The band gap is indirect, from H to Γ. The least direct gap lies at Γ."]}, "run_times": {"relaxation_and_ground_state": ["r²SCAN single point, 2 runs (16 atoms): 16 s (75 k-points, spin-polarised) and 21 s (256 k-points) on 4 vCPUs.", "r²SCAN relaxation (16 atoms, 75 k-points, 5 steps): 12 s on 4 vCPUs (AMD EPYC).", "r²SCAN single point with band energies, 2 runs (16 atoms, 75 k-points): 18 s (bands at 27 k-points) and 31 s (bands at 57 k-points) on 4 vCPUs (Intel Xeon).", "Together these used 6.5 vCPU-minutes."]}}